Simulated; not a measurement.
{"title": "A matched pair for the selective deposition of Ru: Ru(EtCp)₂, with NMe₃ as the inhibitor, on Ru(0001) and on SiOCH", "precursor": "Ru(EtCp)₂ [bis(ethylcyclopentadienyl)ruthenium]", "inhibitor": "NMe₃ [trimethylamine]", "co-reactant": "H₂ [hydrogen]", "series": ["Selective deposition: Ru(EtCp)₂ [bis(ethylcyclopentadienyl)ruthenium], after each inhibitor, on two surfaces. The first is bare Ru(0001), and the second is methylated amorphous SiO₂ (a model of SiOCH), with 2.8 Si–CH₃ and 1.4 OH per nm²"], "method": "Plane-wave PAW DFT, on periodic slabs. Learned potentials quenched any glass and proposed the poses and paths, and r²SCAN+rVV10 refined the lowest, so it gives the structures, bond lengths and charges. The other functionals' energies are single points on those structures, with hybrids only where the slab has a gap. A lower pose or path may exist, and only a few sorts of first reaction were searched. On a layer those were up to three sorts at what is left of the surface, and one attack on the inhibitor.", "known_errors": "Such calculations failed our test of whether they predict a measured selectivity. A kinetic rule, which we fixed beforehand, turned their energies into a call of growth on one surface, on the other, or with no selectivity. It was right for 22 of 50 published cases (44%), where always saying “no selectivity” is right for 25. Of the 25 selective cases it got 6 and had 3 backwards, and it called 9 of the other 25 selective. Where all the functionals agreed it was right for 19 of 38. On 24 further cases it got 11, as does that same guess. This tests the slabs, the energies and that rule together, and says nothing of any one energy's accuracy. The simpler comparisons of rates that are given here weren't tested themselves, and neither they nor the methods' agreement should be read as a forecast of whether or where a film grows. Each surface is one small, ideal patch, which is taken to stay as it is. A rate is that of the most reactive site that was found, however scarce, so a face with few such sites can seem as reactive as one with many. Steps, grain boundaries, dirt, later reactions, the precursor's decomposition in the gas and the growth of nuclei are left out, so a ratio of first steps' rates isn't a film's selectivity. This method's transition states missed our check against measurements: r²SCAN+rVV10 put 18 of 19, mostly of small molecules on silicon and metals, lower against the gas than experiments do, and was off by 0.38 eV on average (76% of their mean size, or 3.7 decades in a rate at 250 °C), and rev-vdW-DF2 by 0.30 eV (59%). A second check judged r²SCAN+rVV10's mean errors by pass marks that we fixed beforehand. Its measurements are mostly of small molecules, and its desorptions mostly of weakly bound ones, near 200 K. The 55 free-energy barriers to desorption from metals were 22% off, mostly too high, which passes, but is no better than guessing one value for all (rev-vdW-DF2 was 30% off, mostly too low, and misses). Without Au and Ag r²SCAN+rVV10's error is 32%, which would miss. The 31 on bare oxides and graphite were 18% off, which passes (rev-vdW-DF2 was 29% off, and misses). The 20 prefactors of desorption were 1.5 decades off, mostly too high, which only just passes, but is no better than guessing one value for all. The 16 free-energy barriers to a first reaction on metals were 26% off, mostly too low, which misses (rev-vdW-DF2 was 26% off, mostly too low, and misses). The 14 free-energy barriers to a layer's decomposition on metals were 51% off, mostly too high, which misses, and is no better than guessing one value for all (rev-vdW-DF2 was 50% off, and misses). The worst was four times too high, in a perfect layer that left its fragments no free site, and 3 more layers gave no value. The 10 chances that a precursor reacts at a collision were 4.2 decades off, too high in 8, which misses, and is no better than guessing one value for all (rev-vdW-DF2 was 4.0 decades off, too high in 8, and misses). About half of those references are our estimates from the dose that saturates a face, whereas the calculation is for its best site. The 12 chances that H₂ or CH₄ reacts at a collision with a metal were 1.6 decades off, too high in 12, which passes (rev-vdW-DF2 was 1.0 decades off, too high in 10, and passes). The 43 full layers' densities were 27% off, which misses. On metals the outcome was right for 42 of 43 molecules that react on heating, and 18 of 27 that leave whole, which misses. Another 5 of its slowest cases hadn't ended. No rate was checked for a precursor of Mo, Ru or Hf, on a native oxide, or for any precursor on a layer. The SiOCH slab may not be in its lowest form. ", "definitions": "Energies are electronic ones, in eV, with no zero-point term. A binding energy, a top and a reaction energy count from the surface and the molecule apart, and are negative where they lie lower. A reaction's top is its highest saddle, or what stands in for one, and its products may lie higher still. Its barrier is that top above the whole molecule's bound state, as it's given. No barrier was searched between that state and the gas or a path's start, so the desorption barrier is taken as the binding's size. A reaction's values are those of the site where its path was followed, and its product may lie lower at another. A table of the fastest reaction's rates takes each method's own fastest at each temperature. But on a layer each reaction's way in from the gas was followed too, and gives the top where it's the harder step. A layer's loss counts from the intact layer, with any co-reactant apart. It's that of one of the better-held molecules, so a weaker one may go sooner, and the last ones later. A method that has no value for it is given r²SCAN+rVV10's in the fates. Those and the uptakes are a freshly dosed layer's, before any co-reactant. A star marks what is bound to the surface, and ·H a molecule or ligand that has taken up a hydrogen.", "rates": {"about": "Rates are by transition-state theory, from each named method's energies on r²SCAN+rVV10's structures, with a value for each temperature. The spread is the range of the methods' logarithms. rev-vdW-DF2 and optB88-vdW are close kin, so their agreement shows little. Gases are ideal, with their translation, rigid rotation, symmetry number and spin. Calculated vibrations are r²SCAN+rVV10's harmonic ones, of the whole molecule and of the surface's light atoms that it engages. A small imaginary one counts as real, and any under 50 cm⁻¹ is raised to that. Estimated vibrations come from a rule of ours, which turns a gas's rigid motions into soft vibrations and is fitted to calculated ones, so their prefactors are only typical ones. On 919 calculated states, most of them outside that fit, it misses the free energy's thermal part by 12% on average (about 13-fold in a rate at 280 °C), and by far more with bulky ligands, so it's shifted to match a like calculated state where there is one. For a bulky precursor that is bonded or reacting on an insulator's layer, that shift instead comes from fits of ours to how tightly its structure is held, made on about 4,000 calculated states. With each face left out in turn, they miss those states' thermal part by 5% on average (about threefold in a rate at 250 °C). They're less sure in the most crowded states, and at a top that is no saddle. On a conductor's layer the same fits are used, and are less sure, since they were made on insulators. They're corrected there by half of their mean miss on the clean face, for that precursor or else for others. Every site is taken to cover 0.2 nm², to match the calculated one, to ignore its neighbours and to trap each molecule that strikes it while it's empty. Desorption follows from that by detailed balance. “At once” marks a constant over kT/h, about 10¹³ s⁻¹, where this theory fails and no spread is given. A reaction's rate is how fast an unreacted site is converted for good, if that were its only reaction. A product can fall back until its by-product leaves, or until a further step uses it up, which is assumed to take a second. Only the time that a site spends unreacted is counted, so a rate can exceed that step's. A layer's group that leaves as a molecule counts as lost only once it's in the gas. An H atom that splits off an arriving molecule on a metal is assumed not to return. The rate includes the wait for a molecule, so it can't exceed the collisions, and methods that all reach that limit may still differ on the barrier. Tunnelling, other conformers and a weakly bound molecule's free gliding are left out, so the spread isn't the whole error. These are single steps on an ideal face, and not rates of growth.", "celsius": [150, 250, 350], "pressures_Pa": {"precursor": 10, "inhibitor": 100, "co-reactant": 100}}, "surfaces": {"Ru(0001)": {"is": "bare Ru(0001)", "work_function_eV": {"r²SCAN+rVV10": 5.15}}, "SiOCH": {"is": "methylated amorphous SiO₂ (a model of SiOCH), with 2.8 Si–CH₃ and 1.4 OH per nm²", "note": "This is one patch of 1.5 nm² of one glass, whose sites differ from each other and from other patches'. It has strained small rings, and hollows about 5 Å deep. Its methyls are all on top, where a real low-k film also has them inside, and often pores.", "slab's_band_edges_from_the_vacuum_eV": {"r²SCAN+rVV10": {"highest_filled": -7.73, "lowest_empty": -1.43}, "HSE06-D3(BJ)": {"highest_filled": -8.57, "lowest_empty": -1.24}}}}, "precursor_on_the_clean_surfaces": {"Ru(0001)": {"cell": "1.01 nm², 64 atoms before the gas, 3×3 k-points and 510 eV", "doubts": ["Some of these results are doubtful; see the notes after them."], "whole_molecule": {"held_by": "3 bonds between its Ru and the face's Ru and 5 bonds between its C and the face's Ru", "shortest_distances_Å": {"its Ru to the face's Ru": 2.56, "its C to the face's Ru": 2.14}, "its_most_stretched_bond": "Ru–C, by 114%", "bader_charge_of_the_bound_molecule_e": -0.38, "binding_energy_eV": {"r²SCAN+rVV10": -3.15, "rev-vdW-DF2": -2.7, "optB88-vdW": -2.62, "spread": "0.53 eV (17%)"}, "vibrations": "calculated", "desorption": {"log10_prefactor_per_second_at_250_C": 18.1, "log10_rate_constant_per_second": {"r²SCAN+rVV10": [-20.3, -13.0, -8.0], "rev-vdW-DF2": [-15.0, -8.6, -4.3], "optB88-vdW": [-14.0, -7.9, -3.7], "spread": [6.3, 5.1, 4.3]}}}, "fastest_reaction_by_r²SCAN+rVV10_at_250_C": {"equation": "Ru(EtCp)₂ → C₁₄H₁₇Ru* + H*, by C–H scission", "doubts": ["Its top is the highest structure on the lowest way through all that DFT's search calculated, and may be no true saddle.", "Some of these results are doubtful; see the notes after them."], "sort": "scission of one of its C–H bonds", "lengths_at_its_top_Å": {"C–H, parting": 1.44}, "bader_charge_of_the_gas's_atoms_at_its_end_e": -0.59, "barrier_eV": {"r²SCAN+rVV10": 0.21, "rev-vdW-DF2": 0.18, "optB88-vdW": 0.22, "spread": "0.04 eV (19%)"}, "reaction_energy_eV": {"r²SCAN+rVV10": -3.94, "rev-vdW-DF2": -3.44, "optB88-vdW": -3.31, "spread": "0.63 eV (16%)"}, "vibrations": "calculated", "log10_prefactor_per_second_at_250_C": 13.0, "notes_on_the_results": {"doubts": ["An approximate top stands in for its transition state, so its rate is rough.", "On its path the molecule comes near its periodic image, so the values include that contact."]}}, "log10_rate_of_the_fastest_reaction_per_site_per_second": {"r²SCAN+rVV10": [4.2, 4.1, 4.1], "rev-vdW-DF2": [4.2, 4.1, 4.1], "optB88-vdW": [4.2, 4.1, 4.1], "spread": [0.0, 0.0, 0.0]}, "other_reactions": [{"equation": "Ru(EtCp)₂ → Ru(EtCp)* + EtCp*", "no_result": "DFT followed it, but its top, its product or its rate was unsound, so its values are left out. As calculated it wasn't clearly faster than those that are given, though it might be."}], "notes_on_the_results": {"doubts": ["The bound molecule comes within 2.3 Å of its periodic image, so its energy includes that contact.", "The bound molecule has a bond far longer than in the gas (Ru–C, by 114%), so it's only loosely called whole. Its binding, and the barriers that count from it, are those of a molecule that has already opened or partly come apart."]}}, "SiOCH": {"cell": "1.45 nm², 109 atoms before the gas, 1×1 k-points and 540 eV", "whole_molecule": {"held_by": "no bond or hydrogen bond, going by distances", "shortest_distances_Å": {"its C to the face's H": 2.1}, "bader_charge_of_the_bound_molecule_e": 0.03, "binding_energy_eV": {"r²SCAN+rVV10": -0.84, "rev-vdW-DF2": -0.77, "optB88-vdW": -1.1, "HSE06-D3(BJ)": -0.97, "ωB97M-V": -0.9, "spread": "0.33 eV (39%)"}, "vibrations": "calculated", "desorption": {"log10_prefactor_per_second_at_250_C": 17.3, "log10_rate_constant_per_second": {"r²SCAN+rVV10": [8.6, 10.3, 11.4], "rev-vdW-DF2": [9.3, 10.9, 11.9], "optB88-vdW": [5.5, 7.8, 9.3], "HSE06-D3(BJ)": [7.0, 9.0, 10.3], "ωB97M-V": [7.8, 9.6, 10.8], "spread": [3.8, 3.1, 2.6]}}}, "fastest_reaction_by_r²SCAN+rVV10_at_250_C": {"equation": "O–H* + Ru(EtCp)₂ → O–Ru(EtCp)* + EtCpH", "doubts": ["Some of these results are doubtful; see the notes after them."], "sort": "exchange of its EtCp with the face's O–H", "lengths_at_its_top_Å": {"O–H, parting": 1.24, "H–C, forming": 1.35, "Ru–O, forming": 2.17}, "barrier_eV": {"r²SCAN+rVV10": 2.02, "rev-vdW-DF2": 1.98, "optB88-vdW": 1.91, "HSE06-D3(BJ)": 2.21, "ωB97M-V": 2.35, "spread": "0.44 eV (22%)"}, "reaction_energy_with_the_by_product_in_the_gas_eV": {"r²SCAN+rVV10": 1.98, "rev-vdW-DF2": 1.89, "optB88-vdW": 1.57, "HSE06-D3(BJ)": 1.96, "ωB97M-V": 2.02, "spread": "0.45 eV (23%)"}, "desorption_barrier_of_the_by_product_eV": {"r²SCAN+rVV10": 1.73, "rev-vdW-DF2": 1.62, "optB88-vdW": 1.71, "HSE06-D3(BJ)": 1.57, "ωB97M-V": 1.57, "spread": "0.16 eV (9%)"}, "vibrations": "calculated", "log10_prefactor_per_second_at_250_C": 12.2, "notes_on_the_results": {"doubts": ["A stretch of its way has no located saddle, and a higher one may lie there."]}}, "log10_rate_of_the_fastest_reaction_per_site_per_second": {"r²SCAN+rVV10": [-18.6, -14.5, -11.5], "rev-vdW-DF2": [-17.8, -13.6, -10.9], "optB88-vdW": [-13.9, -10.6, -8.3], "HSE06-D3(BJ)": [-18.7, -14.3, -11.4], "ωB97M-V": [-19.5, -15.1, -12.5], "spread": [5.6, 4.5, 4.2]}}}, "inhibitor_on_the_clean_surfaces": {"Ru(0001)": {"cell": "1.01 nm², 64 atoms before the gas, 3×3 k-points and 510 eV", "whole_molecule": {"held_by": "1 bond between its N and the face's Ru", "shortest_distances_Å": {"its N to the face's Ru": 2.28}, "bader_charge_of_the_bound_molecule_e": 0.07, "binding_energy_eV": {"r²SCAN+rVV10": -1.54, "rev-vdW-DF2": -1.28, "optB88-vdW": -1.32, "spread": "0.26 eV (17%)"}, "vibrations": "calculated", "desorption": {"log10_prefactor_per_second_at_250_C": 17.0, "log10_rate_constant_per_second": {"r²SCAN+rVV10": [-0.3, 3.0, 5.3], "rev-vdW-DF2": [2.8, 5.5, 7.3], "optB88-vdW": [2.3, 5.1, 7.0], "spread": [3.1, 2.5, 2.0]}}}, "fastest_reaction_by_r²SCAN+rVV10_at_250_C": {"equation": "NMe₃ → C₃H₈N* + H*, by C–H scission", "doubts": ["Some of these results are doubtful; see the notes after them."], "sort": "scission of one of its C–H bonds", "lengths_at_its_top_Å": {"C–H, parting": 1.51}, "bader_charge_of_the_gas's_atoms_at_its_end_e": -0.5, "barrier_eV": {"r²SCAN+rVV10": 0.67, "rev-vdW-DF2": 0.64, "optB88-vdW": 0.76, "spread": "0.12 eV (18%)"}, "top_eV": {"r²SCAN+rVV10": -0.87, "rev-vdW-DF2": -0.64, "optB88-vdW": -0.57, "spread": "0.30 eV (34%)"}, "reaction_energy_eV": {"r²SCAN+rVV10": -1.97, "rev-vdW-DF2": -1.65, "optB88-vdW": -1.53, "spread": "0.44 eV (22%)"}, "vibrations": "calculated", "log10_prefactor_per_second_at_250_C": 12.8, "notes_on_the_results": {"doubts": ["By r²SCAN+rVV10 at 250 °C its H could return within a second, so its rate holds only if that H is carried off.", "Its reaction energy is that of a lower form of the product, to which no way was calculated."]}}, "log10_rate_of_the_fastest_reaction_per_site_per_second": {"r²SCAN+rVV10": [5.5, 5.5, 5.4], "rev-vdW-DF2": [5.5, 5.5, 5.4], "optB88-vdW": [5.1, 5.4, 5.4], "spread": [0.4, 0.1, 0.0]}}, "SiOCH": {"cell": "1.45 nm², 109 atoms before the gas, 1×1 k-points and 540 eV", "whole_molecule": {"held_by": "1 hydrogen bond between its N and the face's H", "shortest_distances_Å": {"its N to the face's H": 1.62}, "bader_charge_of_the_bound_molecule_e": 0.09, "binding_energy_eV": {"r²SCAN+rVV10": -0.8, "rev-vdW-DF2": -0.78, "optB88-vdW": -0.92, "HSE06-D3(BJ)": -0.83, "ωB97M-V": -0.76, "spread": "0.16 eV (20%)"}, "vibrations": "calculated", "desorption": {"log10_prefactor_per_second_at_250_C": 16.2, "log10_rate_constant_per_second": {"r²SCAN+rVV10": [7.9, 9.5, 10.5], "rev-vdW-DF2": [8.1, 9.6, 10.7], "optB88-vdW": [6.4, 8.3, 9.5], "HSE06-D3(BJ)": [7.4, 9.1, 10.2], "ωB97M-V": [8.3, 9.8, 10.8], "spread": [1.9, 1.5, 1.3]}}}, "reactions": "None was found, of the sorts that are searched."}}, "inhibitor_layers": {"Ru(0001)": {"form": "a layer of C₃H₈N from NMe₃, held by C–Ru and N–Ru bonds (NMe₃ → C₃H₈N* + ½ H₂)", "molecules_in_the_cell": 5, "molecules_per_nm2": 3.2, "height_Å": 4.0, "bonds_to_the_face": {"C–Ru": {"for_each_molecule": 2.0, "mean_Å": 2.27}, "N–Ru": {"for_each_molecule": 1.0, "mean_Å": 2.25}}, "share_of_the_face_hidden_from_above": 0.82, "widest_opening_from_above_Å": 2.3, "widest_opening_with_one_missing_Å": 3.9, "energy_of_adding_the_first_eV": {"r²SCAN+rVV10": -1.31, "rev-vdW-DF2": -1.11, "optB88-vdW": -1.06, "spread": "0.25 eV (19%)"}}, "SiOCH": {"no_layer": "No layer was built, since by r²SCAN+rVV10 the whole molecule leaves within a second even at 100 °C, and no reaction that was found would leave a lasting product within an hour at 1 kPa and up to 400 °C."}}, "precursor_on_a_full_layer": {"Ru(0001)": {"cell": "1.57 nm², with 160 atoms in the slab and its layer, 2×2 k-points and a cutoff of 510 eV", "not_searched": ["The clean face's reaction Ru(EtCp)₂ → Ru(EtCp)* + EtCp* wasn't searched here.", "The products of an attack at the N that anchors the inhibitor, with a ligand going to the face's Ru didn't keep their bonds as DFT relaxed them."], "whole_molecule": {"held_by": "no bond or hydrogen bond, going by distances", "shortest_distances_Å": {"its H to an inhibitor's H": 2.04}, "height_of_its_Ru_above_the_undisturbed_layer's_highest_heavy_atom_Å": 3.0, "bader_charge_of_the_bound_molecule_e": -0.03, "binding_energy_eV": {"r²SCAN+rVV10": -0.83, "rev-vdW-DF2": -0.68, "optB88-vdW": -0.95, "spread": "0.27 eV (33%)"}, "vibrations": "estimated", "desorption": {"log10_prefactor_per_second_at_250_C": 18.2, "log10_rate_constant_per_second": {"r²SCAN+rVV10": [9.6, 11.3, 12.4], "rev-vdW-DF2": [11.4, 12.8, "at once"], "optB88-vdW": [8.3, 10.2, 11.5], "spread": [3.1, 2.6, null]}}}, "fastest_reaction_by_r²SCAN+rVV10_at_250_C": {"equation": "Ru(EtCp)₂ → C₁₄H₁₇Ru* + H*, by C–H scission", "doubts": ["Some of these results are doubtful; see the notes after them."], "sort": "scission of one of its C–H bonds", "lengths_at_its_top_Å": {"C–H, parting": 1.58}, "barrier_eV": {"r²SCAN+rVV10": 1.31, "rev-vdW-DF2": 1.35, "optB88-vdW": 1.43, "spread": "0.12 eV (9%)"}, "top_eV": {"r²SCAN+rVV10": 0.47, "rev-vdW-DF2": 0.67, "optB88-vdW": 0.48, "spread": "0.20 eV (43%)"}, "reaction_energy_eV": {"r²SCAN+rVV10": -0.32, "rev-vdW-DF2": -0.05, "optB88-vdW": -0.22, "spread": "0.27 eV (84%)"}, "vibrations": "estimated", "log10_prefactor_per_second_at_250_C": 12.6, "notes_on_the_results": {"doubts": ["By r²SCAN+rVV10 at 250 °C its H could return within a second, so its rate holds only if that H is carried off.", "Its saddle wasn't followed down to the reactants and the products."]}}, "log10_rate_of_the_fastest_reaction_per_site_per_second": {"r²SCAN+rVV10": [-6.0, -5.2, -4.6], "rev-vdW-DF2": [-8.2, -7.0, -6.1], "optB88-vdW": [-6.0, -5.2, -4.7], "spread": [2.2, 1.8, 1.5]}}}, "precursor_on_a_layer_with_one_molecule_missing": {"Ru(0001)": {"cell": "1.57 nm², with 148 atoms in the slab and its layer, 2×2 k-points and a cutoff of 510 eV", "not_searched": ["No further reaction was searched, since in the learned potential the precursor reacts freely with the face itself."], "whole_molecule": {"held_by": "no bond or hydrogen bond, going by distances", "shortest_distances_Å": {"its H to an inhibitor's H": 2.04}, "height_of_its_Ru_above_the_undisturbed_layer's_highest_heavy_atom_Å": 2.7, "bader_charge_of_the_bound_molecule_e": -0.06, "binding_energy_eV": {"r²SCAN+rVV10": -0.98, "rev-vdW-DF2": -0.82, "optB88-vdW": -1.09, "spread": "0.27 eV (28%)"}, "vibrations": "estimated", "desorption": {"log10_prefactor_per_second_at_250_C": 18.2, "log10_rate_constant_per_second": {"r²SCAN+rVV10": [7.9, 9.9, 11.2], "rev-vdW-DF2": [9.8, 11.4, 12.5], "optB88-vdW": [6.6, 8.8, 10.3], "spread": [3.2, 2.6, 2.2]}}}, "fastest_reaction_by_r²SCAN+rVV10_at_250_C": {"equation": "Ru(EtCp)₂ → C₁₄H₁₇Ru* + H*, by C–H scission", "doubts": ["Some of these results are doubtful; see the notes after them."], "sort": "scission of one of its C–H bonds", "lengths_at_its_top_Å": {"C–H, parting": 1.48}, "barrier_eV": {"r²SCAN+rVV10": 0.41, "rev-vdW-DF2": 0.54, "optB88-vdW": 0.66, "spread": "0.25 eV (61%)"}, "top_eV": {"r²SCAN+rVV10": -0.57, "rev-vdW-DF2": -0.28, "optB88-vdW": -0.43, "spread": "0.29 eV (51%)"}, "reaction_energy_eV": {"r²SCAN+rVV10": -1.2, "rev-vdW-DF2": -0.84, "optB88-vdW": -1.02, "spread": "0.36 eV (30%)"}, "vibrations": "estimated", "log10_prefactor_per_second_at_250_C": 13.4, "notes_on_the_results": {"doubts": ["By r²SCAN+rVV10 at 250 °C its H could return within a second, so its rate holds only if that H is carried off."]}}, "log10_rate_of_the_fastest_reaction_per_site_per_second": {"r²SCAN+rVV10": [4.2, 4.1, 4.0], "rev-vdW-DF2": [3.7, 2.9, 2.3], "optB88-vdW": [4.2, 4.0, 3.5], "spread": [0.5, 1.2, 1.7]}}}, "comparison": {"about": "These are calculated steps on ideal slabs, and no forecast of whether or where a film grows, even where the methods agree. A rule that we built on such steps called 22 of 50 published cases of selective deposition rightly (44%), where always saying “no selectivity” gets 25. What follows comes from the same states as the rates above. The precursor's uptake is how often an empty site gains it for at least a second. Where the bound molecule stays that long, every collision is assumed to count, less any that a calculated saddle before that state turns back. Otherwise it's the collisions times the chance of its likeliest reaction that leaves its central atom there. It has a range where a product can fall back or carry that atom off, or where the whole molecule, if it ignored its neighbours, would fill most sites but leaves within a second, as the further step that uses that state up takes a second or no time. Where r²SCAN+rVV10 has a by-product leave within that second, its calculated exit is the further step, and gives no range. By our own criterion the inhibitor stays where a lone molecule takes the layer's form within 100 s at 100 Pa, and then can't return to the gas within a second. A form that loses an H to a metal, or an acidic one to a bare metallic nitride's N or a metal's adsorbed O (whose hop to the metal is assumed), stays instead unless it's over 0.2 eV uphill in free energy, with that H adsorbed or gone as H₂ at 0.1 Pa, and always where we lack the H's energy. The layer is then taken to be complete, unless heat removes one of its molecules, or takes one over the top of a scission on a metal (other than a β hydrogen's), within a second, which may only thin it, and the precursor then has no rate. Nor has it where a form that wouldn't last crosses such a top, or loses one of two fragments other than H, sooner than it returns to the gas. Otherwise, where no form stays the surface is taken to be clean, though a few molecules may still break there, and where only another form does, whose layer wasn't calculated, the precursor has no rate. A layer is full by our own cut-off on what a further molecule gains, and a missing molecule's site is as it was before the inhibitor came. Further bonds, cross-links and reactions of a molecule's leftover ligands are left out, and only a few sorts of loss were searched. A form that has given off a by-product is assumed not to return, though on a hydroxylated oxide it might, by taking a neighbouring OH's proton.", "the_inhibitor's_fate": {"Ru(0001)": {"note": "These leave out its decomposition, which has no calculated rate.", "r²SCAN+rVV10": ["stays unless it decomposes", "stays unless it decomposes", "stays but may not fill its layer"], "rev-vdW-DF2": ["stays but may not fill its layer", "stays but may not fill its layer", "stays but may not fill its layer"], "optB88-vdW": ["stays but may not fill its layer", "stays but may not fill its layer", "stays but may not fill its layer"]}, "SiOCH": {"r²SCAN+rVV10": ["doesn't stay", "doesn't stay", "doesn't stay"], "rev-vdW-DF2": ["doesn't stay", "doesn't stay", "doesn't stay"], "optB88-vdW": ["doesn't stay", "doesn't stay", "doesn't stay"], "HSE06-D3(BJ)": ["doesn't stay", "doesn't stay", "doesn't stay"], "ωB97M-V": ["doesn't stay", "doesn't stay", "doesn't stay"]}}, "log10_of_the_precursor's_uptake_on_Ru(0001)_over_that_on_SiOCH": {"without the inhibitor": {"r²SCAN+rVV10": ["18.8 to 22.8", 18.6, 15.6], "rev-vdW-DF2": ["19.1 to 22.0", 17.8, 15.0], "optB88-vdW": ["14.4 to 18.1", 14.7, 12.4], "spread": [4.7, 3.9, 3.2]}}, "at_250_C": {"the inhibitor": "By r²SCAN+rVV10, on Ru(0001) the inhibitor stays unless it decomposes, and on SiOCH it doesn't stay. On Ru(0001) no rate is given for the layer's loss by heat or H₂. The film's own surface is like Ru(0001), so in this model further doses of the inhibitor would fare on the film as they do there.", "without the inhibitor": "By r²SCAN+rVV10, on Ru(0001) the precursor binds by 3.2 eV and stays, and is assumed to be taken up at every collision, which is an upper limit, as any barrier on its way in is left out. On Ru(0001) its bound state already has a bond far longer than in the gas, and so is partly reacted. On SiOCH the precursor is taken up by reacting (O–H* + Ru(EtCp)₂ → O–Ru(EtCp)* + EtCpH), at under 10^-10 s⁻¹. On SiOCH part of that reaction's way has no calculated top, so the rate may be too high. Its calculated uptake is at least tenfold faster on Ru(0001) by all 3 methods."}}, "run_times": {"about": "Measured hours of all the calculations that this pair draws on, most of which other records share. A card is a GPU.", "programs": ["dft", "dft", "PET-MAD-S 1.6.0", "dft-python", "simple-dftd3 1.7"], "r²SCAN+rVV10": {"core_hours": 1731.5, "card_hours": 0.3}, "rev-vdW-DF2": {"core_hours": 158.16}, "optB88-vdW": {"core_hours": 144.92}, "HSE06-D3(BJ)": {"core_hours": 0.18, "card_hours": 0.04}, "ωB97M-V": {"core_hours": 0.58, "card_hours": 0.09}, "searches, and other runs": {"core_hours": 380.67, "card_hours": 0.14}}}